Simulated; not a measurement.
{"material": "Fd-3m LaMg₂(111) on P6₃/mmc Ti(0001)", "family": "joints between two conductors", "design": {"substrate": "Ti", "film": "LaMg2", "fit": 1}, "method": "One abrupt interface between two stoichiometric slabs in vacuum, at 0 K, with the film strained to the substrate. Indices are on the axes of each space group's standard setting. Each crystal was relaxed beforehand in r²SCAN+rVV10 in VASP. The learned potential PET-MAD ranked its faces and endings, and with D3 chose the arrangement, and but for magnetic metals and some other magnets set the film's thinning and inner displacements and each slab's far face, which DFT holds as they are. r²SCAN+rVV10 in our DFT code (PAW, 480 eV, dipole correction) relaxed up to 6 Å on each side of the interface, and the same atoms of each slab alone, for up to three pairs of endings. The values are those of the pair with the highest work of separation less the cost of its two cuts, which is the potential's less what the bare slabs gain in DFT.", "check_against_measurements": {"summary": "The works were compared with published values for 30 pairs. The 6 pairs of solid elements, whose values rest on estimated surface energies, were 0.27 J/m² off (root mean square), but the 24 of a metal on a carbide, nitride or boride, mostly measured as liquid drops and then raised by 28% (the median by which the solid metals' calculated surface energies exceed their liquids' measured surface tensions), were 1.3 J/m² too high on average, and their differences hardly beat predicting none (1.15 against 1.26 J/m²). The work functions of 41 faces, nearly all of elements, were 0.31 eV off, and 0.11 eV too low on average. Works between other compounds, and the distance, are unchecked. About a fifth of the library was added after this comparison: most of its magnets, ordered alloys and semimetals, every crystal of over 24 atoms, and those with Pr, Nd or a noble gas.", "properties": {"work of separation": {"bar": "missed, with an error in a change of 1.18 J/m², against a bar of 0.45 and 1.44 for predicting no change", "least_change_taken_as_resolved": "1.45 J/m²"}, "contact potential": {"bar": "missed, with an error in a change of 0.41 eV, against a bar of 0.30 and 0.82 for predicting no change", "least_change_taken_as_resolved": "0.45 eV"}}}, "warnings": ["Nothing tests how far the two crystals would react in time, or whether this interface could be grown. Other faces, endings or oxygen contents can give very different values."], "substrate": {"formula": "Ti", "space_group": "P6_3/mmc", "lattice_lengths_A": [2.93, 2.93, 4.638], "face": "(0001)", "cells_in_the_ending": 1, "outer_planes_before_relaxing": "Ti, Ti at 2.3 Å", "bare_work_function_eV": 4.69}, "film": {"formula": "LaMg2", "space_group": "Fd-3m", "lattice_lengths_A": [8.759, 8.759, 8.759], "face": "(111)", "cells_in_the_ending": 1, "outer_planes_before_relaxing": "La, Mg at 0.6 Å, La at 1.3 Å", "on_the_relaxed_bare_face": "each element's outermost atom lies at a depth of 0.0 Å for La and 0.4 Å for Mg", "note": "The lattice lengths are the unstrained crystal's, and the bare levels the strained film's.", "bare_work_function_eV": 3.12}, "fit": "3 cells of LaMg₂(111) on 13 of Ti(0001), with [1-21] along [7-5-20], in 96.7 Å² and 119 atoms; the film is strained by −1.5% and −1.5% in the plane and +1.1% along its normal", "values": {"work_of_separation_J_per_m2": 2.65, "shortest_distance_across_A": 2.73, "contact_potential_eV": -1.57}, "standard_errors": {"work_of_separation_J_per_m2": 0.04, "contact_potential_eV": 0.38, "shortest_distance_across_A": 0.02}, "definitions": {"work_of_separation_J_per_m2": "The energy to part the interface into two relaxed slabs, with the film still strained.", "shortest_distance_across_A": "The shortest distance between an atom of the substrate and one of the film.", "contact_potential_eV": "The film's work function less the substrate's, on the bare faces that join.", "standard_errors": "Rough allowances for tied endings, a field in a slab, charge in r²SCAN's bands or a semimetal's gap on the k-mesh. They aren't statistical, and leave out the method's own error."}, "search": ["the learned potential PET-MAD, with D3's dispersion, relaxed 32 placings of 2 pairs of endings, and has a work of separation of 2.74 J/m² for this one", "Ti ends, before relaxing and in one cell of its face, in Ti, Ti at 2.3 Å", "LaMg₂ ends, before relaxing and in one cell of its face, in La, Mg at 0.6 Å, La at 1.3 Å"], "other_endings": ["in the same DFT with LaMg₂ ending in Mg₃, La at 1.9 Å, Mg at 2.5 Å, which ranks 0.06 J/m² behind: contact potential −0.81 eV and work of separation 2.57 J/m², with a bare work function of 3.88 eV for LaMg₂ and Mg–Ti nearest across (its joined cell's furthest atom, of La, moved 0.30 Å)", "another pair of endings ties with the first, in this ranking or in the potential's alone, so its values could have come first"], "bonding": "shortest distance across 2.73 Å (La–Ti, the film's atom first); contacts within 1.17 times their covalent radii and 0.7 Å of both atoms' shortest: La–Ti 13.5 per nm² at 2.73–3.50 Å, Mg–Ti 8.3 per nm² at 2.88–3.51 Å", "structure": {"cell_A": [[-2.93, 10.15, 0.0], [-7.325, -7.612, 0.0], [0.0, 0.0, 38.4]], "symbols": "Ti Ti Ti Ti Ti Ti Ti Ti Ti Ti Ti Ti Ti Ti Ti Ti Ti Ti Ti Ti Ti Ti Ti Ti Ti Ti Ti Ti Ti Ti Ti Ti Ti Ti Ti Ti Ti Ti Ti Ti Ti Ti Ti Ti Ti Ti Ti Ti Ti Ti Ti Ti Ti Ti Ti Ti Ti Ti Ti Ti Ti Ti Ti Ti Ti Mg Mg Mg La Mg La Mg Mg Mg La Mg La Mg Mg Mg La Mg La Mg Mg Mg La Mg La Mg Mg Mg La Mg La Mg Mg Mg La Mg La Mg Mg Mg La Mg La Mg Mg Mg La Mg La Mg Mg Mg La Mg La", "substrate_atoms": 65, "positions_from_the_learned_potential_A": [[-4.4, -4.23, 7.0], [-5.86, -3.38, 9.17], [-4.39, -4.23, 11.53], [-5.84, -3.38, 13.91], [-4.34, -4.31, 16.12], [-5.87, -1.69, 7.0], [-7.32, -0.85, 9.17], [-5.86, -1.69, 11.53], [-7.29, -0.82, 13.84], [-5.87, -1.66, 16.2], [-7.33, 0.85, 7.0], [-8.79, 1.69, 9.17], [-7.32, 0.85, 11.53], [-8.79, 1.66, 13.91], [-7.29, 0.85, 16.2], [-2.94, -1.69, 7.0], [-4.39, -0.85, 9.17], [-2.93, -1.69, 11.53], [-4.42, -0.85, 13.84], [-3.01, -1.74, 15.97], [-4.4, 0.85, 7.0], [-5.86, 1.69, 9.17], [-4.39, 0.85, 11.53], [-5.85, 1.67, 13.85], [-4.41, 0.81, 16.19], [-5.87, 3.38, 7.0], [-7.32, 4.23, 9.17], [-5.86, 3.38, 11.53], [-7.34, 4.2, 13.87], [-5.75, 3.32, 16.02], [-1.47, 0.85, 7.0], [-2.93, 1.69, 9.17], [-1.46, 0.85, 11.53], [-2.93, 1.7, 13.91], [-1.5, 0.9, 16.21], [-2.94, 3.38, 7.0], [-4.39, 4.23, 9.17], [-2.93, 3.38, 11.53], [-4.36, 4.24, 13.85], [-2.86, 3.47, 16.11], [-4.4, 5.92, 7.0], [-5.86, 6.77, 9.17], [-4.39, 5.92, 11.53], [-5.85, 6.72, 13.84], [-4.4, 5.91, 16.07], [-8.8, 3.38, 7.0], [-7.32, -5.92, 9.17], [-8.79, 3.38, 11.53], [-7.31, -5.93, 13.93], [-8.82, 3.3, 16.23], [-7.33, -4.23, 7.0], [-1.46, 4.23, 9.17], [-7.32, -4.23, 11.53], [-1.42, 4.21, 13.84], [-7.24, -4.23, 16.21], [-8.8, -1.69, 7.0], [-2.93, 6.77, 9.17], [-8.79, -1.69, 11.53], [-2.96, 6.78, 13.84], [-8.77, -1.61, 15.96], [-2.94, 8.46, 7.0], [-1.46, -0.85, 9.17], [-2.93, 8.46, 11.53], [-1.46, -0.81, 13.85], [-3.02, 8.45, 16.11], [-3.21, 7.22, 31.4], [-6.12, 6.39, 31.4], [-9.8, 2.59, 31.4], [-2.47, -0.8, 29.56], [-4.43, 5.96, 28.92], [-9.31, 0.89, 28.37], [-5.65, 4.68, 26.42], [-2.72, 5.54, 26.42], [-4.92, 7.65, 26.42], [-9.31, 0.88, 24.48], [-2.48, -0.81, 23.86], [-4.43, 5.96, 23.24], [-8.07, 2.15, 21.36], [-3.66, 8.91, 21.38], [-8.85, -0.76, 21.39], [-4.43, 5.92, 19.08], [-9.19, 1.02, 18.68], [-2.47, -1.12, 18.54], [-4.67, 1.3, 31.4], [-7.59, 0.47, 31.4], [-3.94, 4.28, 31.4], [-6.86, 3.43, 29.56], [-5.89, 0.04, 28.92], [-3.45, 2.58, 28.37], [-7.11, -1.24, 26.42], [-4.19, -0.38, 26.42], [-6.38, 1.73, 26.42], [-3.45, 2.57, 24.48], [-6.87, 3.42, 23.86], [-5.9, 0.03, 23.24], [-2.25, 3.8, 21.36], [-5.1, 2.99, 21.4], [-2.97, 0.86, 21.35], [-5.89, 0.03, 19.19], [-3.39, 2.39, 18.66], [-6.63, 3.54, 18.55], [-6.14, -4.62, 31.4], [-1.73, 2.16, 31.4], [-5.4, -1.64, 31.4], [-8.33, -2.49, 29.56], [-7.36, -5.88, 28.92], [-4.92, -3.34, 28.37], [-1.25, 0.45, 26.42], [-8.58, 3.84, 26.42], [-7.85, -4.19, 26.42], [-4.92, -3.35, 24.48], [-8.34, -2.5, 23.86], [-7.36, -5.88, 23.24], [-3.73, -2.13, 21.4], [-6.63, -2.92, 21.36], [-7.37, 5.14, 21.37], [-7.36, -5.89, 19.2], [-5.09, -3.34, 18.68], [-8.54, -2.36, 18.54]], "relaxed_positions_A": [[-4.4, -4.23, 7.0], [-5.86, -3.38, 9.17], [-4.39, -4.23, 11.53], [-5.84, -3.36, 13.92], [-4.34, -4.28, 16.09], [-5.87, -1.69, 7.0], [-7.32, -0.85, 9.17], [-5.86, -1.69, 11.53], [-7.3, -0.83, 13.83], [-5.85, -1.63, 16.14], [-7.33, 0.85, 7.0], [-8.79, 1.69, 9.17], [-7.32, 0.85, 11.53], [-8.79, 1.67, 13.91], [-7.3, 0.83, 16.13], [-2.94, -1.69, 7.0], [-4.39, -0.85, 9.17], [-2.93, -1.69, 11.53], [-4.42, -0.82, 13.83], [-2.99, -1.71, 15.93], [-4.4, 0.85, 7.0], [-5.86, 1.69, 9.17], [-4.39, 0.85, 11.53], [-5.86, 1.68, 13.83], [-4.44, 0.83, 16.14], [-5.87, 3.38, 7.0], [-7.32, 4.23, 9.17], [-5.86, 3.38, 11.53], [-7.36, 4.21, 13.86], [-5.79, 3.34, 15.97], [-1.47, 0.85, 7.0], [-2.93, 1.69, 9.17], [-1.46, 0.85, 11.53], [-2.95, 1.7, 13.91], [-1.49, 0.92, 16.13], [-2.94, 3.38, 7.0], [-4.39, 4.23, 9.17], [-2.93, 3.38, 11.53], [-4.36, 4.25, 13.84], [-2.89, 3.46, 16.08], [-4.4, 5.92, 7.0], [-5.86, 6.77, 9.17], [-4.39, 5.92, 11.53], [-5.86, 6.72, 13.84], [-4.39, 5.92, 16.06], [-8.8, 3.38, 7.0], [-7.32, -5.92, 9.17], [-8.79, 3.38, 11.53], [-7.32, -5.92, 13.86], [-8.84, 3.32, 16.15], [-7.33, -4.23, 7.0], [-1.46, 4.23, 9.17], [-7.32, -4.23, 11.53], [-1.43, 4.2, 13.84], [-7.25, -4.24, 16.14], [-8.8, -1.69, 7.0], [-2.93, 6.77, 9.17], [-8.79, -1.69, 11.53], [-2.97, 6.79, 13.84], [-8.77, -1.62, 15.93], [-2.94, 8.46, 7.0], [-1.46, -0.85, 9.17], [-2.93, 8.46, 11.53], [-1.46, -0.8, 13.84], [-3.01, 8.44, 16.08], [-3.24, 7.22, 31.51], [-6.15, 6.38, 31.51], [-9.83, 2.58, 31.52], [-2.5, -0.81, 29.68], [-4.45, 5.96, 29.03], [-9.34, 0.88, 28.48], [-5.67, 4.68, 26.53], [-2.75, 5.53, 26.53], [-4.94, 7.65, 26.53], [-9.34, 0.88, 24.59], [-2.5, -0.81, 23.97], [-4.43, 5.94, 23.34], [-8.09, 2.16, 21.42], [-3.68, 8.92, 21.43], [-8.86, -0.78, 21.43], [-4.44, 5.95, 19.17], [-9.23, 0.98, 18.73], [-2.5, -1.01, 18.53], [-4.7, 1.3, 31.51], [-7.62, 0.46, 31.51], [-3.97, 4.28, 31.52], [-6.89, 3.42, 29.68], [-5.92, 0.04, 29.03], [-3.48, 2.58, 28.48], [-7.14, -1.24, 26.53], [-4.21, -0.39, 26.53], [-6.41, 1.73, 26.53], [-3.48, 2.57, 24.59], [-6.9, 3.42, 23.97], [-5.9, 0.03, 23.28], [-2.26, 3.81, 21.41], [-5.13, 2.99, 21.44], [-2.97, 0.86, 21.41], [-5.91, 0.03, 19.14], [-3.43, 2.43, 18.72], [-6.71, 3.51, 18.54], [-6.17, -4.62, 31.51], [-1.76, 2.16, 31.51], [-5.43, -1.64, 31.52], [-8.36, -2.5, 29.68], [-7.38, -5.88, 29.03], [-4.95, -3.34, 28.48], [-1.28, 0.45, 26.53], [-8.61, 3.84, 26.53], [-7.88, -4.19, 26.53], [-4.94, -3.35, 24.59], [-8.36, -2.5, 23.97], [-7.37, -5.88, 23.34], [-3.72, -2.13, 21.43], [-6.66, -2.93, 21.42], [-7.38, 5.13, 21.43], [-7.37, -5.89, 19.19], [-5.05, -3.33, 18.73], [-8.49, -2.4, 18.53]], "largest_force_eV_per_A": 0.033}, "run_times": ["structure search with the learned potential PET-MAD and D3 (119 atoms): 121 s on 16 vCPUs (AMD EPYC).", "r²SCAN+rVV10 relaxation of a slab in our DFT code, 5 runs (54 to 119 atoms): 53 to 513 s each on 16 vCPUs (Intel Xeon).", "r²SCAN+rVV10 single point of a slab in our DFT code, 5 runs (54 to 119 atoms): 86 to 973 s each on 16 vCPUs (Intel Xeon)."]}